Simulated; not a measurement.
{"formula": "Sc2Ir2Ga3Ge", "space_group": "Cm", "property": "optical response and colour of a metal", "method": {"name": "r²SCAN", "program": "dft", "known_error": "In our tests on 21 metals, its reflectance near 633 nm missed the measured one by 4 percentage points in the median, but by 19 to 28 in copper, TiN and AuAl₂, and in an earlier test by 38 in VN."}, "notes": ["The spectrum is that of independent particles, without local fields or spin–orbit coupling. The free electrons' damping isn't calculated, but taken as 0.1 eV. The transitions between bands are smeared by 0.1 eV, and their lifetimes, which would smooth peaks and dips, are left out.", "A reflectance is a flat surface's at normal incidence, and the colour is that of its mirror reflection in daylight. They and ε are means over polarisations. The film is free-standing and has that mean ε, and the sunlight is AM1.5G. The sphere is far smaller than the wavelength, and a value for a range is a mean over photon energy.", "The lowest plasmon is taken as the first energy at which ε₁ rises through zero with an ε₂ under 2, or under 5 if that zero is sharp. The strongest peak of energy loss can lie far higher. Over 8 eV ε₁ often grazes zero, so the plasmon can be many eV wide, and another zero could have counted. Its energy hasn't been tested against measurement."], "values": {"unscreened_plasma_energy_of_free_electrons_eV": 4.33, "least_unscreened_plasma_energy_over_polarisations_eV": 3.65, "polarisation_of_plasmon_and_onset": "in the direction in which the crystal conducts best", "lowest_plasmon_eV": 17.97, "interband_onset_eV": null, "reflectance_percent": {"450 nm": 46, "550 nm": 48, "633 nm": 56, "650 nm": 57}, "permittivity_at_633_nm": {"ε1": -2.8, "ε2": 19}, "interband_ε2": {"0.5 eV": 45, "0.75 eV": 33, "1 eV": 27, "1.25 eV": 22, "1.5 eV": 19, "2 eV": 17, "3 eV": 14, "5 eV": 9.8}, "plasmonic_quality_−ε1/ε2_at_633_nm": 0.15, "colour_CIELAB": {"L*": 76, "a*": 6, "b*": 3, "C*": 7}, "sunlight_absorbed_by_an_opaque_piece_percent": 44, "daylight_through_a_10_nm_film_percent": 30, "width_of_hyperbolic_range_eV": 0.0, "absorption_of_a_small_sphere_in_water_um2_per_um3": {"400 to 700 nm": 16, "700 to 1350 nm": 5.5}, "mean_interband_ε2_from_800_to_2500_nm": 28}, "structure": {"cell": {"a": 9.737, "b": 4.179, "c": 6.551, "beta": 90.42}, "sites": [["Sc", "2a", 0, 0, 0], ["Sc", "2a", 0.1665, 0, 0.5003], ["Ir", "2a", 0.2859, 0, 0.9987], ["Ir", "2a", 0.8794, 0, 0.5099], ["Ga", "2a", 0.4503, 0, 0.3003], ["Ga", "2a", 0.7105, 0, 0.8036], ["Ga", "2a", 0.7163, 0, 0.2051], ["Ge", "2a", 0.4491, 0, 0.7044]], "relaxed_in": "r²SCAN", "starting_structure": "a calculated one from the Open Quantum Materials Database"}, "ground_state": {"method": "r²SCAN", "program": "dft", "energy_above_hull_meV_per_atom": 44, "magnetic_order": "none"}, "notes_on_the_results": {"notes": ["The free electrons' plasma energy is 4.33 eV (5.2 along b, 4.0 at 6° from a and 3.6 nearly perpendicular to the ab plane). The plasmon is given for light polarised in the direction in which the crystal conducts best. That polarisation's ε₁ first rises through zero at 2.42 eV, but with an ε₂ of 8.4 that is too damped to count as a plasmon. The lowest zero that is sharp, or has little loss, is the plasmon at 17.97 eV.", "For light polarised in the direction in which the crystal conducts best, the ε₂ of the transitions between bands is already over 1 at 0.3 eV, the lowest energy that is looked at, so no onset is given. A clear window, in which it stays under 1 just above the plasmon, is looked for only where the plasmon lies under 5 eV.", "At 633 nm, by axis, ε is −6.9 + 16i along b, −4.5 + 22i nearly perpendicular to the ab plane and 3.2 + 18i at 3° from a. Depending on the polarisation, the reflectance runs from 50 to 60%, a contrast of 11 points by the unrounded values.", "The absorption of a small sphere of it in water has no strong, clear peak between 0.5 and 5 eV, but rises to 51 μm² per μm³ by 5 eV. The sphere's plasmon needs ε₁ near −3.5 and a small ε₂.", "From 2.88 eV to 5.03 eV, ε₁ is negative for one polarisation and positive for another, and that is the widest of several such stretches. But to count as hyperbolic it has to be larger in size than ε₂ in both, and no such range is 0.05 eV wide. Within that stretch it comes nearest at 3.68 eV, where ε is −2.1 + 12i at 4° from c and 5.3 + 11i along b."]}, "run_times": {"this_property": ["r²SCAN single point with independent-particle optics (8 atoms, 540 k-points, 270-point k-mesh for the optics, 117 bands, k·p interpolation between the k-points): 2.4 min on 4 vCPUs (AMD EPYC)."]}}